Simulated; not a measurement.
{"formula": "Ti6CoAl2", "space_group": "P-62m", "property": "Bader charges", "method": {"name": "r²SCAN, with Bader's analysis of the density", "program": "our DFT code", "known_error": "In our tests on over 100 crystals, our DFT code's and VASP's mean charges of an element differed by 0.01 e in the median, and by about 0.3 e at most, in perchlorates, where our DFT code's match a calculation with all the electrons."}, "notes": ["Sites are numbered by element in the order of the structure's list, and are given only where an element's atoms differ by 0.05 e or more.", "A Bader charge is not an oxidation state: in a salt it's usually smaller, and in an alloy it also counts how the atoms share the space.", "Our own script averages the atoms' charges, and gives any maximum of the density on a bond between two like atoms of a non-metal or metalloid to those atoms.", "Electrons between the atoms, as in an electride, count as an atom's unless the density has a maximum there.", "The remaining notes are on the crystal's structure and ground state.", "r²SCAN puts the magnetic metals Cr, Fe and Co too low in energy beside many of their compounds, so one that has been made can seem unstable, most of all where that element is among its competing phases.", "r²SCAN can give a metal moments that are too large, or that the real one lacks, and can choose the wrong order."], "values": {"mean_charges_e": {"Ti": 0.89, "Co": -2.26, "Al": -1.53}, "charges_of_unlike_sites_e": {"Ti1": 0.82, "Ti2": 0.95}, "mean_basin_volumes_Å3": {"Ti": 13.1, "Co": 20.7, "Al": 23.0}}, "structure": {"cell": {"a": 7.42, "c": 3.045}, "sites": [["Ti", "3f", 0.3921, 0, 0], ["Ti", "3g", 0.7473, 0, 0.5], ["Co", "1a", 0, 0, 0], ["Al", "2d", "1/3", "2/3", 0.5]], "relaxed_in": "r²SCAN", "starting_structure": "a calculated one from the Alexandria database"}, "ground_state": {"method": "r²SCAN", "program": "our DFT code", "energy_above_hull_meV_per_atom": 43, "magnetic_order": "ferrimagnetic"}, "run_times": {"this_property": ["Our DFT code, r²SCAN single point with Bader charges (18 atoms, 300 k-points, spin-polarised): 4.8 min on 16 vCPUs (Intel Xeon)."]}}